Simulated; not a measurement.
{"material": "amorphous Al₂Mg₂O₅ on InSb", "family": "amorphous insulators on silicon, germanium and other cubic channels", "design": {"channel": "InSb", "host": "Mg", "guest": "Al", "share": 0.5, "nitrogen": 0}, "what": "one cell of amorphous Al₂Mg₂O₅", "formula": "Al28Mg28O70", "method": "Quenched from the melt with the learned potential PET-MAD, which also gave the vibrations, and relaxed with its cell in r²SCAN (our DFT code). The gap with vibrations is from one snapshot, so its difference from the gap at rest is noisy. A gap is at Γ. It passes over one filled level for every 20 anions, and up to as many empty ones that are spread over fewer than ten atoms. The optical permittivity is from r²SCAN in VASP.", "check_against_measurements": {"summary": "This method failed its check, against internal photoemission from one group on 12 channels and photoemission from seven groups on silicon. Between channels, a change in the insulator's conduction edge over the channel's valence edge was 0.68 eV off (root mean square), where 0.5 was allowed and predicting no change gives 0.70. A change of insulator was 0.69 eV off for electrons, against 0.64, and 0.87 for holes, against 0.92. Without silica, both were about twice as far off as predicting no change. Against internal photoemission, the conduction edges of insulators other than silica lay 0.5 eV too low on silicon, on average, and 0.5 eV too high on germanium. Barriers for holes were 0.7 eV too high on average, and Al₂O₃'s and HfO₂'s on silicon 0.9 to 2.3 eV too high. Nine of the alloy channels weren't compared, SiGe among them. The channel's gap, which the barrier for electrons subtracts, is unchecked, as are the density, the permittivity and the bonds.", "properties": {}}, "caveats": ["By our own rule, a cell is partly crystallised if its cations' strongest Bragg peak is over half a perfect crystal's. Glassy ones have 0.15 to 0.4 of it, and some lie between.", "The hybrid's gaps of these glasses can miss those of real films by about 2 eV either way. Silica's is 9.9 eV against a measured 8.9 (Afanas'ev and Stesmans, 2000)."], "quench_ps": 14.1, "partly_crystallised": false, "density_g_cm3": 2.693, "optical_permittivity_zz": 2.596, "gap_ev": {"r2scan": 4.004, "hse06": 5.072, "dielectric_dependent_pbe0": 7.139, "dielectric_dependent_pbe0_with_vibrations": 6.797}, "cations": {"Al": {"anions_around": 4.0, "median_bond_angstrom": 1.769}, "Mg": {"anions_around": 4.429, "median_bond_angstrom": 2.006}}, "largest_force_left_ev_angstrom": 0.056, "structure_from_learned_potential": {"lattice_angstrom": [[11.584, 0.0, 0.0], [0.0, 11.584, 0.0], [0.0, 0.0, 11.584]], "sites_fractional": [["Al", 0.108, 0.8273, 0.4106], ["Mg", 0.741, 0.2358, 0.2793], ["O", 0.8322, 0.1651, 0.5751], ["O", 0.7773, 0.5876, 0.8577], ["Mg", 0.5717, 0.4588, 0.6298], ["Al", 0.3331, 0.427, 0.5012], ["O", 0.5761, 0.5402, 0.3398], ["Al", 0.708, 0.8975, 0.9218], ["Mg", 0.6074, 0.6419, 0.7817], ["O", 0.4411, 0.6119, 0.8659], ["O", 0.8338, 0.7455, 0.6845], ["O", 0.1011, 0.9201, 0.0287], ["Mg", 0.959, 0.8038, 0.0307], ["O", 0.3618, 0.0987, 0.5706], ["Al", 0.5954, 0.1372, 0.0561], ["O", 0.4042, 0.3743, 0.6313], ["Al", 0.8891, 0.2921, 0.6384], ["O", 0.9656, 0.2077, 0.7336], ["Al", 0.252, 0.9456, 0.9741], ["Mg", 0.0257, 0.9591, 0.8649], ["O", 0.4655, 0.4698, 0.084], ["O", 0.7866, 0.9119, 0.2597], ["Mg", 0.7385, 0.6209, 0.0324], ["O", 0.5983, 0.3207, 0.2455], ["O", 0.0968, 0.2949, 0.3195], ["O", 0.9696, 0.7558, 0.189], ["O", 0.3662, 0.3506, 0.8853], ["Mg", 0.2885, 0.076, 0.7485], ["Al", 0.6781, 0.0197, 0.2676], ["Mg", 0.4913, 0.739, 0.9708], ["O", 0.9339, 0.5539, 0.0546], ["Mg", 0.6552, 0.7933, 0.5654], ["O", 0.5825, 0.7003, 0.1024], ["O", 0.3516, 0.5729, 0.4736], ["O", 0.7033, 0.4616, 0.0622], ["Al", 0.0936, 0.2963, 0.4762], ["Al", 0.7542, 0.4351, 0.8092], ["O", 0.3674, 0.847, 0.9461], ["O", 0.6206, 0.3645, 0.4988], ["Al", 0.3937, 0.0395, 0.2114], ["O", 0.9862, 0.9476, 0.6848], ["O", 0.5693, 0.2761, 0.9992], ["Al", 0.8985, 0.6705, 0.8087], ["Mg", 0.8497, 0.155, 0.8527], ["Al", 0.9251, 0.8595, 0.2916], ["O", 0.0028, 0.5115, 0.2886], ["O", 0.2195, 0.2282, 0.7413], ["Al", 0.3, 0.642, 0.3441], ["O", 0.2271, 0.4821, 0.7523], ["Al", 0.3054, 0.3489, 0.7496], ["O", 0.7936, 0.405, 0.6657], ["Mg", 0.7056, 0.7883, 0.177], ["O", 0.7815, 0.6378, 0.2217], ["O", 0.2342, 0.5404, 0.9907], ["O", 0.2237, 0.6957, 0.764], ["O", 0.5284, 0.9746, 0.2631], ["Mg", 0.3653, 0.2273, 0.003], ["O", 0.6457, 0.7519, 0.3934], ["Al", 0.4752, 0.002, 0.6065], ["O", 0.9235, 0.2888, 0.1454], ["Al", 0.2092, 0.2265, 0.2366], ["O", 0.0656, 0.3346, 0.9714], ["O", 0.9915, 0.1174, 0.941], ["O", 0.9553, 0.8061, 0.4297], ["Al", 0.8433, 0.9004, 0.7004], ["Al", 0.9631, 0.363, 0.2748], ["O", 0.185, 0.4151, 0.4981], ["Mg", 0.5108, 0.8539, 0.37], ["Al", 0.1237, 0.5869, 0.7077], ["O", 0.6066, 0.4612, 0.7912], ["O", 0.3141, 0.5511, 0.2266], ["Mg", 0.8532, 0.3949, 0.0323], ["O", 0.4193, 0.7288, 0.3231], ["O", 0.1084, 0.153, 0.5099], ["O", 0.9692, 0.362, 0.5306], ["O", 0.1919, 0.9348, 0.8064], ["O", 0.2767, 0.3157, 0.1332], ["O", 0.0109, 0.5644, 0.8065], ["O", 0.4123, 0.3385, 0.4074], ["O", 0.5064, 0.8763, 0.5319], ["O", 0.0692, 0.931, 0.291], ["O", 0.2926, 0.114, 0.3062], ["Mg", 0.467, 0.9843, 0.8999], ["Al", 0.7106, 0.6198, 0.3546], ["O", 0.6164, 0.0157, 0.965], ["Mg", 0.0866, 0.2397, 0.8363], ["Mg", 0.0688, 0.5014, 0.9594], ["Mg", 0.0877, 0.5496, 0.4377], ["O", 0.0608, 0.643, 0.5839], ["O", 0.7046, 0.1205, 0.158], ["O", 0.7033, 0.1034, 0.3873], ["Mg", 0.9885, 0.0926, 0.6042], ["Mg", 0.1202, 0.8451, 0.6706], ["O", 0.969, 0.791, 0.8666], ["O", 0.8326, 0.3514, 0.3435], ["O", 0.4243, 0.9599, 0.7417], ["O", 0.5826, 0.1112, 0.5988], ["O", 0.7501, 0.9365, 0.5857], ["Mg", 0.903, 0.6899, 0.5398], ["O", 0.4541, 0.1256, 0.1085], ["Mg", 0.4761, 0.2336, 0.5408], ["Mg", 0.237, 0.058, 0.468], ["Al", 0.1374, 0.984, 0.1656], ["Al", 0.9318, 0.6089, 0.197], ["O", 0.2851, 0.9567, 0.1388], ["O", 0.583, 0.6349, 0.6128], ["Mg", 0.5008, 0.4378, 0.9131], ["O", 0.8052, 0.9763, 0.8296], ["Al", 0.7163, 0.0796, 0.5362], ["O", 0.8061, 0.5823, 0.4617], ["Al", 0.5894, 0.3802, 0.1091], ["Al", 0.2939, 0.5818, 0.8557], ["Mg", 0.3311, 0.8249, 0.7822], ["Al", 0.0224, 0.2145, 0.0549], ["O", 0.1167, 0.136, 0.1481], ["O", 0.1813, 0.8997, 0.5183], ["O", 0.8099, 0.3191, 0.888], ["O", 0.6095, 0.7985, 0.8583], ["O", 0.1633, 0.6938, 0.3688], ["Al", 0.3096, 0.4632, 0.1049], ["O", 0.3197, 0.0785, 0.9255], ["Mg", 0.4999, 0.6507, 0.4661], ["O", 0.7838, 0.8119, 0.0256], ["Mg", 0.4837, 0.6093, 0.2033], ["Al", 0.5496, 0.3907, 0.3677], ["Mg", 0.7937, 0.4192, 0.4893]]}, "structure_after_r2scan": {"lattice_angstrom": [[11.841, 0.109, -0.034], [0.109, 11.099, 0.192], [-0.034, 0.192, 11.998]], "sites_fractional": [["Al", 0.1002, 0.8229, 0.4086], ["Mg", 0.71, 0.235, 0.3035], ["O", 0.8255, 0.166, 0.5653], ["O", 0.8097, 0.5659, 0.8754], ["Mg", 0.6799, 0.4922, 0.5816], ["Al", 0.3328, 0.4211, 0.5002], ["O", 0.567, 0.5701, 0.3582], ["Al", 0.704, 0.8927, 0.9222], ["Mg", 0.5659, 0.6365, 0.77], ["O", 0.4169, 0.6545, 0.8402], ["O", 0.849, 0.7309, 0.6949], ["O", 0.1055, 0.9083, 0.0367], ["Mg", 0.9602, 0.773, 0.0333], ["O", 0.3604, 0.0842, 0.5669], ["Al", 0.5937, 0.1337, 0.0647], ["O", 0.3889, 0.3546, 0.6244], ["Al", 0.8787, 0.2988, 0.621], ["O", 0.9546, 0.2134, 0.7209], ["Al", 0.2516, 0.9392, 0.0026], ["Mg", 0.0411, 0.9449, 0.8668], ["O", 0.4692, 0.4767, 0.0549], ["O", 0.7826, 0.9102, 0.2588], ["Mg", 0.7091, 0.6437, 0.9877], ["O", 0.5936, 0.3504, 0.2436], ["O", 0.0991, 0.2882, 0.3101], ["O", 0.9597, 0.758, 0.1937], ["O", 0.3768, 0.3176, 0.8673], ["Mg", 0.279, 0.071, 0.7628], ["Al", 0.6665, 0.0087, 0.2803], ["Mg", 0.4848, 0.7329, 0.976], ["O", 0.9581, 0.5659, 0.0658], ["Mg", 0.6537, 0.7973, 0.5701], ["O", 0.5764, 0.7216, 0.1099], ["O", 0.3424, 0.5745, 0.473], ["O", 0.71, 0.4907, 0.0712], ["Al", 0.0879, 0.2899, 0.462], ["Al", 0.7566, 0.4326, 0.8147], ["O", 0.3663, 0.8521, 0.9618], ["O", 0.6715, 0.3737, 0.4596], ["Al", 0.3913, 0.0405, 0.2064], ["O", 0.9842, 0.9412, 0.6878], ["O", 0.5973, 0.2812, 0.0129], ["Al", 0.9146, 0.6567, 0.8162], ["Mg", 0.8532, 0.1511, 0.8487], ["Al", 0.9189, 0.8599, 0.2936], ["O", 0.9766, 0.4991, 0.3021], ["O", 0.2098, 0.2229, 0.7298], ["Al", 0.2979, 0.6492, 0.3452], ["O", 0.2353, 0.4778, 0.7509], ["Al", 0.3049, 0.3366, 0.7416], ["O", 0.7938, 0.4118, 0.6745], ["Mg", 0.7181, 0.7852, 0.166], ["O", 0.7795, 0.64, 0.2507], ["O", 0.2455, 0.5445, 0.9851], ["O", 0.2095, 0.6985, 0.7556], ["O", 0.5171, 0.9788, 0.2696], ["Mg", 0.2906, 0.2432, 0.9882], ["O", 0.6399, 0.784, 0.4062], ["Al", 0.471, 0.9977, 0.6298], ["O", 0.9601, 0.316, 0.1058], ["Al", 0.2116, 0.2294, 0.2305], ["O", 0.1247, 0.3127, 0.9532], ["O", 0.9976, 0.1144, 0.9282], ["O", 0.9521, 0.7989, 0.4282], ["Al", 0.8465, 0.8918, 0.7102], ["Al", 0.9725, 0.3457, 0.2471], ["O", 0.1879, 0.402, 0.48], ["Mg", 0.4968, 0.8806, 0.3986], ["Al", 0.1239, 0.5785, 0.7059], ["O", 0.6126, 0.4708, 0.8081], ["O", 0.3351, 0.5753, 0.2207], ["Mg", 0.8494, 0.423, 0.021], ["O", 0.4044, 0.7556, 0.3471], ["O", 0.1001, 0.1428, 0.5052], ["O", 0.9642, 0.3645, 0.5134], ["O", 0.1907, 0.9299, 0.7923], ["O", 0.276, 0.3334, 0.137], ["O", 0.0267, 0.5474, 0.8123], ["O", 0.4338, 0.3455, 0.4182], ["O", 0.4955, 0.8638, 0.5605], ["O", 0.0608, 0.9323, 0.2917], ["O", 0.2977, 0.119, 0.3018], ["Mg", 0.4495, 0.0126, 0.9297], ["Al", 0.7001, 0.6462, 0.372], ["O", 0.6137, 0.0101, 0.9713], ["Mg", 0.0786, 0.2393, 0.8154], ["Mg", 0.0848, 0.4898, 0.9693], ["Mg", 0.0866, 0.543, 0.4369], ["O", 0.0582, 0.6224, 0.5812], ["O", 0.6837, 0.1215, 0.1787], ["O", 0.6799, 0.0869, 0.4016], ["Mg", 0.9812, 0.0896, 0.6012], ["Mg", 0.1279, 0.8458, 0.6657], ["O", 0.9738, 0.782, 0.8755], ["O", 0.8525, 0.3007, 0.3098], ["O", 0.4262, 0.9728, 0.7674], ["O", 0.5781, 0.1074, 0.6077], ["O", 0.7515, 0.9306, 0.599], ["Mg", 0.9047, 0.685, 0.5482], ["O", 0.4458, 0.111, 0.0856], ["Mg", 0.4643, 0.2235, 0.5431], ["Mg", 0.235, 0.0524, 0.4699], ["Al", 0.1321, 0.9763, 0.1698], ["Al", 0.92, 0.6073, 0.2039], ["O", 0.2798, 0.9488, 0.1537], ["O", 0.59, 0.6368, 0.6104], ["Mg", 0.5138, 0.3856, 0.9069], ["O", 0.7957, 0.9712, 0.8276], ["Al", 0.7094, 0.0768, 0.5448], ["O", 0.7896, 0.5851, 0.4782], ["Al", 0.5973, 0.4024, 0.1064], ["Al", 0.2869, 0.5854, 0.8468], ["Mg", 0.3302, 0.8231, 0.8014], ["Al", 0.0413, 0.2115, 0.0331], ["O", 0.1254, 0.1361, 0.1397], ["O", 0.1757, 0.8898, 0.5116], ["O", 0.8169, 0.3151, 0.8956], ["O", 0.6223, 0.7645, 0.8758], ["O", 0.1567, 0.6863, 0.3614], ["Al", 0.328, 0.4817, 0.104], ["O", 0.2838, 0.0782, 0.9357], ["Mg", 0.4785, 0.6676, 0.4902], ["O", 0.7872, 0.8038, 0.0211], ["Mg", 0.4856, 0.6595, 0.2289], ["Al", 0.5578, 0.4105, 0.3694], ["Mg", 0.836, 0.426, 0.4139]]}, "run_times": ["r²SCAN and HSE06 on the channel's crystal in our DFT code (8 atoms): 59 s on 16 vCPUs (AMD EPYC).", "melt, quench and vibrations of the glass with PET-MAD, 6 runs (126 atoms): 1,269 to 2,663 s each on 4 vCPUs (AMD EPYC, Intel Xeon).", "r²SCAN relaxation of the glass in our DFT code, 6 runs (126 atoms): 90 to 244 s each on 16 vCPUs (AMD EPYC, Intel Xeon).", "levels of the glass in our DFT code, once with HSE06 and twice with dielectric-dependent PBE0, 6 runs (126 atoms): 185 to 324 s each on 16 vCPUs (AMD EPYC).", "melt and quench of the insulator on the channel with PET-MAD, 10 runs (325 atoms): 1,461 to 1,950 s each on 16 vCPUs (AMD EPYC, Intel Xeon).", "r²SCAN relaxation of the stack in our DFT code, 10 runs (325 atoms): 533 to 890 s each on 16 vCPUs (AMD EPYC, Intel Xeon)."]}